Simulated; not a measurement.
{"material": "Al0.75Sc0.25N with Zn on 8.33% of the cation sites and O on 8.33% of the anion sites, stress-free", "series": ["Wurtzites with 4 Zn on cation sites and 4 O on anion sites, in a cell of 48 formula units, stress-free: the host changes", "Al0.75Sc0.25N with 4 X on cation sites and 4 O on anion sites, in a cell of 48 formula units, stress-free: the element X changes", "Al0.75Sc0.25N with n Zn on cation sites and n O on anion sites, in a cell of 48 formula units, stress-free: the number n changes"], "method": "Plane-wave PAW DFT in our DFT code, with static nuclei, in a neutral periodic cell of 48 formula units, Al32Sc12Zn4N44O4. Structures were searched with the learned potential PET-MAD, which also proposed the steps, and relaxed on r²SCAN+rVV10's forces at the k-point (¼, ¼, ¼). Values in r²SCAN, PBEsol and LDA are each relaxed again in that functional, on its own lattice, and HSE06's are single points on the r²SCAN+rVV10 structures. Energies, gaps and charges are taken on four k-points that include Γ, after a search for lower electronic states, which also tries spin in the main method, and in the others if the gap is narrow. A gap is between the last filled and the first empty level there, a defect's included. The smooth cutoff is centred at 570 eV, or 510 eV in HSE06. The cell's size and c/a are free, and it keeps its hexagonal or cubic shape. The cations are in one fixed quasi-random arrangement. Coordinations are Hoppe's effective ones, with their weighted bond lengths. PET-MAD tried each compensating vacancy or guest anion on each site in turn, separately in each stress-free phase. The layered structure is the wurtzite's own cell, relaxed with each column's mean buckling held at zero, so it needn't be a minimum. Rock salt and zinc blende have a quasi-random arrangement of their own. Two cells' levels are lined up by the mean electrostatic potential at their N atoms. There is no vibrational, surface or interface energy.", "known_errors": ["The checks against measurements give mean differences, for r²SCAN+rVV10 unless another method is named. Our marks were set beforehand. A value's is in brackets, and changes between compositions or stresses have to be within 50% of their size, with 80% going the right way.", "The lattice constant a, against AlScN and GaScN films: 0.8% off on 13 values (mark 1%); the changes are 31% off; 9 of 9 go the right way. This met our marks.", "The ratio c/a, against AlScN, AlBN, GaScN and ZnMgO films: 0.9% off on 20 values (mark 1.5%); the changes are 33% off; 12 of 12 go the right way. This met our marks.", "The HSE06 gap, against AlScN, AlBN, AlYN and ZnMgO films: 12% off on 13 values (mark 10%); the changes are 39% off; 7 of 8 go the right way. This missed our marks.", "The dopant's share past which rock salt is lower than wurtzite, against where it first appears in films: 33% off on 4 values (mark 25%). This missed our marks. It's 49% against 35 to 40% in AlScN, 37% against 58% in ZnMgO, and 19% against 30% in AlCrN.", "Other dopants weren't checked, nor the effects of vacancies or strain.", "VASP's r²SCAN+rVV10 differs by 1% on 7 energies (of 339 meV per formula unit on average).", "In undoped crystals, on 33 energies (of 350 meV per formula unit on average), the differences from the RPA are 3% for r²SCAN+rVV10, 5% for r²SCAN, 9% for PBEsol, 6% for LDA and 4% for HSE06.", "A doped cell's stress-free phases are searched twice, the second time harder. So a lower form may remain.", "Another quasi-random arrangement of the dopants changed 36 energies between phases by 5% on average, and 27 meV per formula unit at most."], "energy_over_the_wurtzite_phase_meV_per_formula_unit": {"layered hexagonal (held flat)": {"r²SCAN+rVV10": 131.8, "r²SCAN": 142.1, "PBEsol": 97.6, "LDA": 90.0, "HSE06": 131.6, "methods_agree_on_the_sign": "yes"}, "rock salt": {"r²SCAN+rVV10": 178.9, "r²SCAN": 224.1, "PBEsol": 106.5, "LDA": 85.2, "HSE06": 191.4, "methods_agree_on_the_sign": "yes"}, "zinc blende": {"r²SCAN+rVV10": 98.0, "r²SCAN": 97.0, "PBEsol": 89.2, "LDA": 92.0, "HSE06": 102.3, "methods_agree_on_the_sign": "yes"}}, "lowest_of_these": {"r²SCAN+rVV10": "wurtzite", "r²SCAN": "wurtzite", "PBEsol": "wurtzite", "LDA": "wurtzite", "HSE06": "wurtzite"}, "changes": {"from": "AlN with Sc on 25% of the cation sites, stress-free", "the layered hexagonal (held flat) phase's energy over the wurtzite phase's, in meV per formula unit": {"r²SCAN+rVV10": 20.2, "r²SCAN": 19.8, "PBEsol": 22.8, "LDA": 23.6, "HSE06": 21.9, "methods_agree_on_the_sign": "yes"}, "the rock salt phase's energy over the wurtzite phase's, in meV per formula unit": {"r²SCAN+rVV10": 21.2, "r²SCAN": 21.7, "PBEsol": 32.0, "LDA": 31.8, "HSE06": 31.1, "methods_agree_on_the_sign": "yes"}, "the zinc blende phase's energy over the wurtzite phase's, in meV per formula unit": {"r²SCAN+rVV10": -1.8, "r²SCAN": -1.9, "PBEsol": -4.2, "LDA": -4.5, "HSE06": -1.4, "methods_agree_on_the_sign": "too close to tell"}, "the wurtzite phase's gap, in eV": {"r²SCAN+rVV10": -0.48, "r²SCAN": -0.49, "PBEsol": -0.39, "LDA": -0.42, "HSE06": -0.39, "methods_agree_on_the_sign": "yes"}, "the wurtzite phase's last filled and first empty levels, in eV": {"HSE06": [0.32, -0.07]}}, "phases": {"wurtzite": {"search": "PET-MAD relaxed 251 starts, of which 251 kept this phase, and r²SCAN+rVV10 refined 18.", "r²SCAN+rVV10": {"a_A": 3.227, "c_A": 5.016, "c_over_a": 1.554, "mean_u": 0.3912, "least_and_most_buckling_of_a_column_A": [0.36, 0.65], "volume_per_cation_site_A3": 22.62, "by_element": {"Al": {"coordination": 4.0, "bond_A": 1.896, "bader_charge_e": 2.5}, "Zn": {"coordination": 3.8, "bond_A": 2.022, "bader_charge_e": 1.11}, "Sc": {"coordination": 4.0, "bond_A": 2.067, "bader_charge_e": 1.9}, "N": {"coordination": 3.8, "bond_A": 1.93, "bader_charge_e": -2.3}, "O": {"coordination": 3.4, "bond_A": 1.964, "bader_charge_e": -1.51}}}, "r²SCAN": {"a_A": 3.231, "c_A": 5.031}, "PBEsol": {"a_A": 3.232, "c_A": 5.011}, "LDA": {"a_A": 3.207, "c_A": 4.959}, "gap_eV": {"r²SCAN+rVV10": 3.45, "r²SCAN": 3.48, "PBEsol": 3.04, "LDA": 2.98, "HSE06": 4.42}, "lowest_sites_found": [{"what": "O", "bonded_sites": ["Al", "Sc", "Sc", "Zn"], "nearest_dopant_A": 2.0}, {"what": "O", "bonded_sites": ["Al", "Al", "Zn", "Zn"], "nearest_dopant_A": 2.0}, {"what": "O", "bonded_sites": ["Sc", "Sc", "Sc", "Zn"], "nearest_dopant_A": 2.0}, {"what": "O", "bonded_sites": ["Al", "Sc", "Sc", "Zn"], "nearest_dopant_A": 1.9}]}, "layered hexagonal (held flat)": {"r²SCAN+rVV10": {"a_A": 3.398, "c_A": 4.29, "c_over_a": 1.262, "mean_u": 0.5, "least_and_most_buckling_of_a_column_A": [0.0, 0.0], "volume_per_cation_site_A3": 21.45, "by_element": {"Al": {"coordination": 4.5, "bond_A": 1.96, "bader_charge_e": 2.52}, "Zn": {"coordination": 4.6, "bond_A": 2.072, "bader_charge_e": 1.17}, "Sc": {"coordination": 4.8, "bond_A": 2.099, "bader_charge_e": 1.89}, "N": {"coordination": 4.5, "bond_A": 1.994, "bader_charge_e": -2.31}, "O": {"coordination": 4.2, "bond_A": 2.035, "bader_charge_e": -1.56}}}, "r²SCAN": {"a_A": 3.403, "c_A": 4.298}, "PBEsol": {"a_A": 3.405, "c_A": 4.28}, "LDA": {"a_A": 3.378, "c_A": 4.237}, "gap_eV": {"r²SCAN+rVV10": 2.18, "r²SCAN": 2.2, "PBEsol": 1.81, "LDA": 1.76, "HSE06": 3.07}, "last_filled_and_first_empty_levels'_shifts_from_the_wurtzite_phase_eV": {"HSE06": [0.95, -0.4]}}, "rock salt": {"search": "PET-MAD relaxed 251 starts, of which 251 kept this phase, and r²SCAN+rVV10 refined 18.", "r²SCAN+rVV10": {"a_A": 4.189, "volume_per_cation_site_A3": 18.37, "by_element": {"Al": {"coordination": 5.8, "bond_A": 2.052, "bader_charge_e": 2.53}, "Sc": {"coordination": 5.9, "bond_A": 2.157, "bader_charge_e": 1.9}, "Zn": {"coordination": 5.7, "bond_A": 2.148, "bader_charge_e": 1.18}, "N": {"coordination": 5.8, "bond_A": 2.079, "bader_charge_e": -2.31}, "O": {"coordination": 5.3, "bond_A": 2.09, "bader_charge_e": -1.67}}}, "r²SCAN": {"a_A": 4.195}, "PBEsol": {"a_A": 4.19}, "LDA": {"a_A": 4.154}, "gap_eV": {"r²SCAN+rVV10": 2.27, "r²SCAN": 2.29, "PBEsol": 1.82, "LDA": 1.75, "HSE06": 3.19}, "last_filled_and_first_empty_levels'_shifts_from_the_wurtzite_phase_eV": {"HSE06": [0.76, -0.47]}, "lowest_sites_found": [{"what": "O", "bonded_sites": ["Al", "Al", "Al", "Al", "Al", "Zn"], "nearest_dopant_A": 2.1}, {"what": "O", "bonded_sites": ["Al", "Al", "Al", "Al", "Al", "Zn"], "nearest_dopant_A": 2.1}, {"what": "O", "bonded_sites": ["Al", "Al", "Al", "Sc", "Zn", "Zn"], "nearest_dopant_A": 2.1}, {"what": "O", "bonded_sites": ["Al", "Sc", "Sc", "Sc", "Zn", "Zn"], "nearest_dopant_A": 2.1}]}, "zinc blende": {"search": "PET-MAD relaxed 251 starts, of which 251 kept this phase, and r²SCAN+rVV10 refined 18.", "r²SCAN+rVV10": {"a_A": 4.502, "volume_per_cation_site_A3": 22.82, "by_element": {"Al": {"coordination": 4.0, "bond_A": 1.903, "bader_charge_e": 2.49}, "Sc": {"coordination": 4.0, "bond_A": 2.054, "bader_charge_e": 1.88}, "Zn": {"coordination": 3.7, "bond_A": 2.012, "bader_charge_e": 1.08}, "N": {"coordination": 3.9, "bond_A": 1.934, "bader_charge_e": -2.28}, "O": {"coordination": 3.5, "bond_A": 1.98, "bader_charge_e": -1.5}}}, "r²SCAN": {"a_A": 4.509}, "PBEsol": {"a_A": 4.506}, "LDA": {"a_A": 4.468}, "gap_eV": {"r²SCAN+rVV10": 3.06, "r²SCAN": 3.09, "PBEsol": 2.65, "LDA": 2.64, "HSE06": 3.86}, "last_filled_and_first_empty_levels'_shifts_from_the_wurtzite_phase_eV": {"HSE06": [-0.11, -0.67]}, "lowest_sites_found": [{"what": "O", "bonded_sites": ["Al", "Sc", "Sc", "Zn"], "nearest_dopant_A": 1.9}, {"what": "O", "bonded_sites": ["Al", "Al", "Sc", "Zn"], "nearest_dopant_A": 1.9}, {"what": "O", "bonded_sites": ["Al", "Sc", "Sc", "Zn"], "nearest_dopant_A": 1.9}, {"what": "O", "bonded_sites": ["Sc", "Sc", "Zn", "Zn"], "nearest_dopant_A": 1.9}]}}, "r²SCAN+rVV10_structure_of_the_wurtzite_phase": {"cell_A": [[9.681, 0.0, 0.0], [0.0, 11.179, 0.0], [0.0, 0.0, 10.032]], "fractional_positions": {"Al": "0.9994 0.0047 0.9993; 0.1626 0.2526 0.0045; 0.0004 0.1629 0.2518; 0.1629 0.4113 0.2508; 0.9937 0.0013 0.5022; 0.1556 0.2514 0.4998; 0.9961 0.1661 0.7505; 0.0023 0.4984 0.0031; 0.1571 0.9258 0.2585; 0.9946 0.4995 0.5001; 0.1558 0.7536 0.5095; 0.9887 0.6666 0.7446; 0.1594 0.9201 0.7483; 0.3324 0.1733 0.2611; 0.5015 0.4070 0.2631; 0.5112 0.2474 0.5008; 0.3322 0.4962 0.0127; 0.5013 0.7512 0.9990; 0.5077 0.9216 0.2583; 0.5107 0.7518 0.5034; 0.5040 0.9142 0.7460; 0.8400 0.2451 0.0014; 0.6707 0.1608 0.2580; 0.6750 0.9983 0.5043; 0.8362 0.2493 0.5020; 0.6778 0.1634 0.7462; 0.8356 0.7505 0.9963; 0.8369 0.9202 0.2526; 0.6793 0.5028 0.5055; 0.8337 0.7519 0.5029; 0.6747 0.6736 0.7546; 0.8398 0.9162 0.7482", "Zn": "0.1551 0.4068 0.7625; 0.9885 0.6658 0.2622; 0.8292 0.4081 0.7626; 0.6705 0.5025 0.9800", "Sc": "0.1498 0.7508 0.9895; 0.3303 0.0005 0.0061; 0.5056 0.2549 0.9997; 0.3333 0.9962 0.4850; 0.3292 0.1651 0.7386; 0.5077 0.4191 0.7397; 0.3275 0.6749 0.2434; 0.3286 0.4981 0.4816; 0.3347 0.6699 0.7474; 0.6736 0.9953 0.9916; 0.8372 0.4124 0.2326; 0.6698 0.6706 0.2378", "N": "0.0005 0.0025 0.1910; 0.1650 0.2470 0.1967; 0.9980 0.1630 0.4400; 0.1474 0.4111 0.4393; 0.9987 0.0025 0.6906; 0.1491 0.2478 0.6844; 0.0026 0.1673 0.9428; 0.1681 0.4186 0.9583; 0.0171 0.5041 0.1894; 0.9983 0.6654 0.4605; 0.1462 0.9107 0.4431; 0.1508 0.7549 0.7027; 0.9811 0.6530 0.9311; 0.1550 0.9252 0.9360; 0.3322 0.0034 0.2256; 0.5044 0.2460 0.2110; 0.3328 0.1839 0.4523; 0.5185 0.4128 0.4529; 0.3323 0.9829 0.6939; 0.5170 0.2415 0.6892; 0.3233 0.1742 0.9466; 0.4893 0.4277 0.9429; 0.3373 0.4871 0.2129; 0.4978 0.7667 0.1876; 0.3311 0.6849 0.4560; 0.5200 0.9115 0.4450; 0.5150 0.7531 0.6914; 0.3367 0.6613 0.9635; 0.4964 0.9071 0.9334; 0.6688 0.0004 0.2012; 0.8343 0.2322 0.1919; 0.6726 0.1622 0.4468; 0.8354 0.4151 0.4468; 0.6717 0.9971 0.6974; 0.8369 0.2412 0.6884; 0.6823 0.1705 0.9338; 0.8444 0.4089 0.9688; 0.8407 0.7645 0.1834; 0.6712 0.6663 0.4457; 0.8351 0.9159 0.4438; 0.6790 0.5160 0.6926; 0.8332 0.7549 0.6918; 0.6674 0.6792 0.9471; 0.8524 0.9103 0.9359", "O": "0.1624 0.7748 0.1925; 0.0023 0.5127 0.6834; 0.3265 0.4996 0.6836; 0.6485 0.4907 0.2043"}}, "run_times": ["one phase's search with PET-MAD, and its r²SCAN+rVV10 relaxations in our DFT code, 6 runs (96 atoms): 711 to 2,099 s each on 8 vCPUs (Intel Xeon).", "one route's r²SCAN+rVV10 relaxations and elastic bands in our DFT code, with starts and steps from PET-MAD (96 atoms): 506 s on 8 vCPUs (Intel Xeon).", "r²SCAN+rVV10 single points in our DFT code, with a search for lower electronic states and Bader charges (96 atoms): 909 s on 8 vCPUs (Intel Xeon).", "the phases, bands and saddle relaxed again in r²SCAN, in our DFT code, with steps from PET-MAD (96 atoms): 1,239 s on 8 vCPUs (Intel Xeon).", "r²SCAN single points in our DFT code, with a search for lower electronic states (96 atoms): 422 s on 8 vCPUs (Intel Xeon).", "the phases, bands and saddle relaxed again in PBEsol, in our DFT code, with steps from PET-MAD (96 atoms): 388 s on 8 vCPUs (Intel Xeon).", "PBEsol single points in our DFT code, with a search for lower electronic states (96 atoms): 144 s on 8 vCPUs (Intel Xeon).", "the phases, bands and saddle relaxed again in LDA, in our DFT code, with steps from PET-MAD (96 atoms): 756 s on 8 vCPUs (Intel Xeon).", "LDA single points in our DFT code, with a search for lower electronic states (96 atoms): 116 s on 8 vCPUs (Intel Xeon).", "HSE06 single points in our DFT code, with a search for lower electronic states (96 atoms): 945 s on 16 vCPUs (AMD EPYC)."]}